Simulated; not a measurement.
{"formula": "BaSnF6", "space_group": "R-3", "property": "surface energy and band edges", "of": {"face": "(0 1 -1 2)", "termination": "F, with F at 0.96 Å beneath it as cut"}, "method": {"name": "r²SCAN on a slab, with HSE06 for the band edges that are marked so", "program": "dft", "known_error": "In our tests on ten faces, ionisation energies were on average 0.4 eV off in HSE06 and 0.8 in r²SCAN, and up to 1.1 and 1.7 too low (MgO), and seven faces' affinities 0.3 and 0.4 eV off on average, and up to 0.9 and 1.2; the surface energy is untested."}, "notes": ["The band edges are the crystal's own, and leave out the face's states in the gap.", "The cut isn't flat, but goes round some atoms.", "The cut breaks 21.9 Ba–F (2.80 to 2.92 Å) bonds per nm², for the two new faces together.", "The slab is bare and stoichiometric. A learned potential (PET-OMat) chose its cut and starting positions, from which r²SCAN relaxed it, with its middle held. A reconstruction may have been missed.", "The values leave out spin–orbit coupling.", "The remaining notes are on the crystal's structure and ground state.", "The gap of a halide in r²SCAN is typically 25 to 35% too narrow, by our tests."], "caution": "Some of these results are doubtful; see the notes after them.", "structure": {"cell": {"a": 7.407, "c": 7.383}, "sites": [["Ba", "3a", 0, 0, 0], ["Sn", "3b", 0, 0, 0.5], ["F", "18f", 0.0669, 0.2346, 0.6657]], "relaxed_in": "r²SCAN", "starting_structure": "a calculated one from the Materials Project", "slab": {"atoms": 48, "thickness_A": 19.2, "surface_cell": {"a": 4.93, "b": 7.41, "gamma": 90.0}}}, "values": {"surface_energy_J_per_m2": 0.44, "ionisation_energy_eV": 9.98, "electron_affinity_eV": 3.6, "ionisation_energy_hse06_eV": 11.15, "electron_affinity_hse06_eV": 3.3, "gap_at_face_eV": 5.73, "filled_surface_states_above_valence_top_eV": 0.65, "tensile_surface_stress_averaged_over_directions_N_per_m": 0.5, "outer_atoms_move_out_from_slab_middle_A": {"F": -0.01}}, "ground_state": {"method": "r²SCAN", "program": "dft", "energy_above_hull_meV_per_atom": 0, "magnetic_order": "none"}, "notes_on_the_results": {"notes": ["The gap is wider than any in our tests, so the band edges may be off by more than in those."]}, "run_times": {"this_property": ["The learned potential PET-OMat, first guess at the structure, which DFT may not use (8 atoms): 15 s on 4 vCPUs (AMD EPYC).", "The learned potential PET-OMat, screening and relaxations of candidate slabs, 3 runs (at most 128 atoms): from 79 s (1 face) to 7.6 min (14 faces) on 16 vCPUs, summing to 11 min.", "r²SCAN relaxation in a fixed cell, 6 runs (cell with vacuum): from 17 s (24 atoms, 12 k-points, 6 steps) to 99 s (96 atoms, 6 k-points, 6 steps) on 16 vCPUs (AMD EPYC), summing to 4.0 min.", "r²SCAN single point, 7 runs (cell with vacuum): from 12 s (24 atoms, 20 k-points) to 49 s (96 atoms, 6 k-points) on 16 vCPUs (AMD EPYC), summing to 3.0 min.", "r²SCAN single point, 5 runs: from 10 s (8 atoms, 108 k-points) to 35 s (32 atoms, 6 k-points, cell with vacuum) on 4 vCPUs (AMD EPYC), summing to 90 s.", "r²SCAN single point with band energies, 3 runs (cell with vacuum): from 41 s (40 atoms, 20 k-points, bands at 29 k-points) to 98 s (96 atoms, 6 k-points, bands at 17 k-points) on 16 vCPUs (AMD EPYC), summing to 3.3 min.", "r²SCAN single point with band energies, 2 runs (8 atoms, bands at 1 k-point): 6 s (81 k-points) and 8 s (54 k-points) on 4 vCPUs (AMD EPYC).", "HSE06 single point (8 atoms, 54 k-points): 12 s on 16 vCPUs (Intel Xeon).", "HSE06 single point, 2 runs (6 k-points, cell with vacuum): 2.6 min (24 atoms) and 7.4 min (32 atoms) on 16 vCPUs.", "HSE06 single point (64 atoms, 4 k-points, cell with vacuum): 28 min on 32 vCPUs (AMD EPYC).", "Together these used 24 vCPU-hours.", "These runs were for 3 cuts of its faces together."]}}